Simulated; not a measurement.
{"formula": "Ag2In2Se3S", "space_group": "C2", "property": "point defect", "of": {"defect": "In on Ag's site"}, "method": {"name": "r²SCAN+rVV10 supercell at one k-point, searched from several starting structures in PBEsol, corrected for its size, and set against HSE06's band edges", "program": "VASP 6.6.1, with our DFT code for the band edges and the permittivity, and pydefect 0.10.1 for the correction", "known_error": "This sort of defect wasn't checked systematically, but donors' levels deeper than 0.1 eV were 0.4 eV from measured ones on average, and anion vacancies' 0.6 eV; formation energies were 0.5 eV off for Schottky and Frenkel pairs, nearly all in halides, and a like calculation of neutral oxygen vacancies was 0.8 eV off."}, "notes": ["Charges from +2 to 0 were calculated, in a supercell of 48 atoms whose images lie 11.3 Å apart. There, at one mean-value k-point, away from Γ, VASP relaxed ten defect structures with PBEsol, and then, with r²SCAN+rVV10, the best at each charge that the defect held. A relaxation stops, often at its first step in the second functional, once it is predicted to gain under 4 meV more in the first or 8 meV in the second, and that gain is counted. One that runs out of steps may have up to 50 meV left. The size correction (after Kumagai and Oba) uses a static permittivity of 10.5 to 11.5 by axis.", "The remaining notes are on the crystal's structure and ground state.", "r²SCAN+rVV10 puts Cu's and Ag's filled d levels too high, so such a compound's gap is typically 0.6 to 1.1 eV too narrow, and can close."], "caution": "Some of these results are doubtful; see the notes after them.", "structure": {"cell": {"a": 13.032, "b": 6.131, "c": 5.966, "beta": 117.44}, "sites": [["Ag", "4c", 0.1118, 0, 0.8065], ["In", "4c", 0.1266, 0.5084, 0.3721], ["Se", "2a", 0, 0.7637, 0], ["Se", "4c", 0.2403, 0.2386, 0.2365], ["S", "2b", 0, 0.292, 0.5]], "relaxed_in": "r²SCAN+rVV10", "starting_structure": "a calculated one, made by putting other elements into a structure from the Materials Project or the Crystallography Open Database and relaxing it with the learned potential PET-OMat"}, "values": {"host_band_gap_eV": 1.17, "stable_charges": [2, 1, 0], "further_charges_may_be_stable": true, "transition_levels": [{"charges": "+2/+1", "above_valence_band_eV": 1.11, "below_conduction_band_eV": 0.05, "kind": "shallow donor"}, {"charges": "+1/0", "above_valence_band_eV": 1.15, "below_conduction_band_eV": 0.01, "kind": "shallow donor"}], "formation_energy_with_fermi_level_at_valence_band_top_eV": {"+2": -0.51, "+1": 0.61, "0": 1.76}, "formation_energy_with_fermi_level_in_mid_gap_eV": 0.66, "growth_for_these_energies": {"favours_the_defect": "most", "chemical_potentials_from_elements_at_0_K_eV": {"In": -1.25, "Ag": 0.0}, "in_equilibrium_with": ["elemental Ag", "solid AgIn₅S₈ from the Materials Project", "solid AgInSe₂ from the Materials Project"]}, "opposite_growth": {"chemical_potentials_from_elements_at_0_K_eV": {"In": -1.73, "Ag": -0.16}, "in_equilibrium_with": ["solid Ag₂Se from the Materials Project", "solid AgIn₅S₈ from the Materials Project", "solid AgSe₂ (structure by analogy)"], "adds_to_formation_energy_eV": 0.32}}, "ground_state": {"method": "r²SCAN+rVV10", "program": "our DFT code", "energy_above_hull_meV_per_atom": 2, "magnetic_order": "none"}, "notes_on_the_results": {"notes": ["Aligned by the mean electrostatic potential, HSE06's valence-band top lies 0.36 eV below r²SCAN+rVV10's, and its conduction-band bottom 0.22 eV above r²SCAN+rVV10's, whose gap is 0.58 eV with the supercell's settings. Unless it is said below, a deep level stays put while those edges move, so its depth changes by that edge's shift.", "The level (+2/+1) is shallow: no deeper state of its electron was found by a search that began in PBEsol, and a hydrogen-like model with a calculated band mass of 0.12 free-electron masses binds it by roughly 0.054 eV. The level (+1/0) is shallow: no deeper state of its electron was found by a search that began in PBEsol, and a hydrogen-like model with a calculated band mass of 0.12 free-electron masses binds it by roughly 0.013 eV.", "At a charge of +2, it has 1 S at 2.52 Å and 3 Se at 2.63 Å, where Ag had 1 S at 2.49 Å and 3 Se at 2.61 to 2.75 Å, and lies 0.3 Å off the site.", "At a charge of 0 it or the atoms near it can rearrange, but the best such structure that was found misses being stable by 0.10 eV where it comes nearest: it has 1 S at 2.81 Å, 3 Se at 2.87 to 3.22 Å and 1 Ag at 2.92 Å, where Ag had 1 S at 2.49 Å and 3 Se at 2.61 to 2.75 Å, and lies 0.6 Å off the site.", "These energies put the crystal 2 meV per atom above its competing phases of other formulas, which is within the functional's error, so it is taken as level with them, which narrows the chemical potentials' range or fixes them.", "No run was made at a negative charge, since the search stops where PBEsol shows no level of the defect's own for more electrons, so such a state isn't ruled out.", "With the Fermi level less than 0.25 eV above the valence-band top its energy is below zero, so it would form until it had pushed the Fermi level back.", "Places off the site weren't searched at a charge of +2, and so small an ion may lie lower at one. Only the nearest neighbours are listed, so longer bonds may be left out."]}, "run_times": {"this_property": ["Our DFT code, r²SCAN single point, 2 runs (8 atoms): 6 s (50 k-points) and 24 s (200 k-points) on 4 vCPUs (AMD EPYC).", "Our DFT code, r²SCAN single point with band energies (8 atoms, 135 k-points, bands at 179 k-points): 15 s on 16 vCPUs (AMD EPYC).", "Our DFT code, r²SCAN single point with band energies, 2 runs (8 atoms): 18 s (135 k-points, bands at 5 k-points) and 23 s (5×5×5 k-mesh, bands at 4 k-points) on 4 vCPUs (AMD EPYC).", "Our DFT code, HSE06 single point (8 atoms, 75 k-points): 78 s on 16 vCPUs (AMD EPYC).", "Our DFT code, r²SCAN DFPT Γ-point phonons, permittivity and Born charges with their ground state (8 atoms, 200 k-points, further k-points of its own for the field's response): 2.3 min on 16 vCPUs (AMD EPYC).", "pydefect, finite-size charge corrections, 7 runs: 2 to 4 s each on 4 vCPUs (AMD EPYC), summing to 20 s.", "Its runs, timed or not, include those on the perfect crystal, and any on an element, but not those behind its hull of competing phases."]}}